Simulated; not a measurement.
{"title": "PH₃(g) → PH₂* + H*, at the two atoms of the upper terrace's last dimer (bare Si and bare Si) on Si(001)-2×1 with rebonded SB steps", "sort": "dissociative adsorption", "process": "epitaxy on Si from the vapour, or its doping, pretreatment or contamination", "equation": "PH₃(g) → PH₂* + H*", "surface": "Si(001)-2×1 with rebonded SB steps: a strip of the top layer, three dimers long, that repeats every eight surface spacings. The steps cross its dimer rows, and the lower terrace's first atoms are bonded to their edges. It is clean. The site is the two atoms of the upper terrace's last dimer (Si and Si), which are bare. In the equation, * marks a group on the surface.", "molecules": ["phosphine"], "series": [{"series": "dissociative adsorption, as the site changes (reaction: PH₃(g) → PH₂* + H*; crystal: Si; face: (001)-2×1 with rebonded SB steps; cover of the other sites: none)", "what_changes": "the site", "here": "at the two atoms of the upper terrace's last dimer (bare Si and bare Si)"}, {"series": "dissociative adsorption, as the reaction changes (crystal: Si; face: (001)-2×1 with rebonded SB steps; cover of the other sites: none; at the two atoms of the upper terrace's last dimer (bare Si and bare Si))", "what_changes": "the reaction", "here": "PH₃(g) → PH₂* + H*"}, {"series": "dissociative adsorption, as the cover of the other sites changes (reaction: PH₃(g) → PH₂* + H*; crystal: Si; face: (001)-2×1 with rebonded SB steps; at the two atoms of the upper terrace's last dimer (bare Si and bare Si))", "what_changes": "the cover of the other sites", "here": "none"}], "method": {"slab": "The slab has 7 atomic layers, and was built at the bulk's r²SCAN+rVV10 lattice constants. Its lowest two layers are held, as is the underside's ending of H. The top's reconstruction and cover were chosen, and weren't tested against others. For this record DFT relaxed all but the 128 held atoms of the slab's 268 (Si₂₀₄H₆₄), in a periodic cell of 15.37 by 30.75 Å at 90° (4.73 nm²) that is 25 Å high.", "dft": "Plane-wave PAW DFT in our DFT code, with a cutoff of 510 eV (around which the plane waves fade out), the single k-point (0.25, 0.25), Gaussian smearing of 0.02 eV and a dipole correction. Each gas is one molecule in a box, at the same cutoff. Structures were converged on r²SCAN+rVV10's own forces, to 0.03 eV/Å unless a doubt says otherwise, by our optimiser, in which a learned potential only chooses the next point. Each energy is then a single point with a search for lower electronic states, magnetic ones included. The values in HSE06-D3(BJ), rev-vdW-DF2 and RPBE are such single points on r²SCAN+rVV10's structures, and not those methods' own minima or saddles. RPBE has no dispersion term, so can put a state that dispersion binds, as it does a large adsorbed molecule, far too high.", "search": "Paths were searched with the potential PET-MAD (PET-MAD-S 1.6, learned from r²SCAN without spin), with D3(BJ) added. From 2 choices of reacting atoms it relaxed 207 poses with the bonds half made, tried to climb from 19 of them to saddles, and drove the bonds from 20 other starts, and found 35 paths, repeats included. Some of those tries were on this slab with its other bare atoms of group IV capped by H, since the potential can let them catch the fragments. A saddle from there was only a first guess on the bare slab. 4 of the lowest paths were then tried in DFT. The record gives one that runs downhill from the gas if there is one, and otherwise the lowest, preferring those without side reactions. Each saddle has a negative curvature in DFT, and was followed down on both sides. A lower path, or another reaction altogether, may exist. Any barrier between the gas and the path's start wasn't searched for in DFT.", "zero_point_terms": "They are harmonic, from the vibrations of 11 atoms at and around the reacting bonds, with all the others held. Each is for r²SCAN+rVV10's own states, and needn't suit a method whose value is between others. ", "warnings": "The optimiser's points go through the program's interface for dynamics, which can warn of a trajectory's energy whenever the search jumps to an unrelated structure. A real change of electronic state at a given structure shows against its single point, and is then listed as a doubt."}, "known_errors": ["This sort of step missed our check against measurements. Against 3 measured activation energies of hydrides' and HCl's sticking on Si(001) and Ge(001), with zero-point terms added and the lowest of our mechanisms for each, r²SCAN+rVV10 was off by 0.33 eV on average (98% of their mean size), and too low in each. On the same structures the error was 0.26 eV (77%) in HSE06-D3(BJ), 0.21 eV (62%) in rev-vdW-DF2, 0.19 eV (57%) in RPBE. An apparent activation energy of sticking is only a rough measure of the saddle's energy from the gas.", "In 94 random steps of this kind, a second search with two to four times the tries found a path more than 0.1 eV lower, or one with no barrier, in 6, where barriers averaged 1.0 eV. Six slower ones hadn't ended, and neither search can find a mechanism that wasn't among its routes.", "On our structures, mostly of non-metals, VASP's single points repeated 133 of r²SCAN+rVV10's barriers to 0.008 eV on average (1% of their mean size), and 159 reaction energies to 0.012 eV (1%). A finer k-mesh moved such values by under 0.01 eV on average (under 1%), and by 0.17 eV at most.", "Energies are electronic ones, extrapolated to no smearing, with no zero-point, thermal or entropy terms and no spin–orbit coupling. They hold for this slab and coverage, and the slab's size wasn't varied for this case."], "doubts": ["Some of these results are doubtful; see the notes after them."], "reacting_bonds": {"site_and_mechanism": "PH₂ goes to a surface Si atom and H to the other", "bonds_to_form": ["P269–Si4", "H270–Si3"], "bonds_to_break": ["P269–H270"]}, "outcome": "One saddle was found on the path.", "values": [{"quantity": "barrier", "definition": "The energy of the saddle less that of the adsorbed complex. The path itself starts 0.22 eV above the latter, and no barrier between those two was calculated.", "eV": {"r²SCAN+rVV10": 0.85, "HSE06-D3(BJ)": 0.87, "rev-vdW-DF2": 0.77, "RPBE": 0.71}, "agreement": "The slab's 3 methods with dispersion span 0.10 eV, or 12% of r²SCAN+rVV10's value.", "zero_point_term_to_add_eV": {"r²SCAN+rVV10": -0.09}}, {"quantity": "saddle's energy from the gas", "definition": "The energy of the saddle less that of the reactants apart. It's negative where the saddle lies below the gas's level.", "eV": {"r²SCAN+rVV10": -0.43, "HSE06-D3(BJ)": -0.54, "rev-vdW-DF2": -0.34, "RPBE": -0.03}, "agreement": "The slab's 3 methods with dispersion agree on the sign, and span 0.20 eV, or 47% of r²SCAN+rVV10's value.", "zero_point_term_to_add_eV": {"r²SCAN+rVV10": 0.0}}, {"quantity": "reverse barrier", "definition": "The energy of the saddle less that of the path's end.", "eV": {"r²SCAN+rVV10": 1.81, "HSE06-D3(BJ)": 1.78, "rev-vdW-DF2": 1.68, "RPBE": 1.68}, "agreement": "The slab's 3 methods with dispersion span 0.13 eV, or 7% of r²SCAN+rVV10's value.", "zero_point_term_to_add_eV": {"r²SCAN+rVV10": -0.06}}, {"quantity": "adsorption energy", "definition": "The energy of the adsorbed complex less that of the reactants apart. It's negative where the gas binds, before it reacts. Only places near the reacting sites were searched.", "eV": {"r²SCAN+rVV10": -1.28, "HSE06-D3(BJ)": -1.41, "rev-vdW-DF2": -1.11, "RPBE": -0.74}, "agreement": "The slab's 3 methods with dispersion agree on the sign, and span 0.30 eV, or 23% of r²SCAN+rVV10's value. RPBE, without dispersion, has the same sign as r²SCAN+rVV10.", "zero_point_term_to_add_eV": {"r²SCAN+rVV10": 0.09}}, {"quantity": "reaction energy", "definition": "The energy of the path's end less that of the reactants apart. It's negative where the step releases energy. The product is the minimum in which this path ends, and may not be the lowest.", "eV": {"r²SCAN+rVV10": -2.24, "HSE06-D3(BJ)": -2.32, "rev-vdW-DF2": -2.02, "RPBE": -1.71}, "agreement": "The slab's 3 methods with dispersion agree on the sign, and span 0.30 eV, or 13% of r²SCAN+rVV10's value. RPBE, without dispersion, has the same sign as r²SCAN+rVV10.", "zero_point_term_to_add_eV": {"r²SCAN+rVV10": 0.06}}], "rate_constants": {"about": "log₁₀ of rates in s⁻¹ over one saddle at one site, by harmonic transition-state theory. Each takes its method's energies, and r²SCAN+rVV10's quantum vibrations of the atoms that the zero-point terms cover, with those under 50 cm⁻¹ raised to that. The spread is that of the methods with dispersion. It isn't the whole error, since tunnelling, other paths, anharmonic motion and the other atoms' entropy are left out. None is given where a barrier is too low for the theory, or from a molecule that the method binds by under 3kT. They haven't been checked against measurements, and aren't rates of growth or etching.", "tables": [{"of": "From the gas over the saddle. It's for a free site and an ideal gas at 1 Torr, and holds while adsorbed molecules mostly desorb again. None is given where they would mostly fill the site.", "rates": [{"celsius": 400, "log10_per_second": {"r²SCAN+rVV10": null, "HSE06-D3(BJ)": null, "rev-vdW-DF2": 4.5, "RPBE": 2.1}}, {"celsius": 600, "log10_per_second": {"r²SCAN+rVV10": 4.5, "HSE06-D3(BJ)": null, "rev-vdW-DF2": 4.0, "RPBE": 2.2}}, {"celsius": 800, "log10_per_second": {"r²SCAN+rVV10": 4.2, "HSE06-D3(BJ)": 4.7, "rev-vdW-DF2": 3.8, "RPBE": 2.3}, "spread_in_decades": 0.9}, {"celsius": 1000, "log10_per_second": {"r²SCAN+rVV10": 4.0, "HSE06-D3(BJ)": 4.4, "rev-vdW-DF2": 3.6, "RPBE": 2.4}, "spread_in_decades": 0.8}]}, {"of": "From the adsorbed complex over the saddle. The molecule can desorb instead, so this doesn't rank gases by how readily they react. ", "rates": [{"celsius": 400, "log10_per_second": {"r²SCAN+rVV10": 6.5, "HSE06-D3(BJ)": 6.3, "rev-vdW-DF2": 7.1, "RPBE": 7.6}, "spread_in_decades": 0.8}, {"celsius": 600, "log10_per_second": {"r²SCAN+rVV10": 7.8, "HSE06-D3(BJ)": 7.7, "rev-vdW-DF2": 8.3, "RPBE": 8.7}, "spread_in_decades": 0.6}, {"celsius": 800, "log10_per_second": {"r²SCAN+rVV10": 8.7, "HSE06-D3(BJ)": 8.6, "rev-vdW-DF2": 9.1, "RPBE": 9.3}, "spread_in_decades": 0.5}, {"celsius": 1000, "log10_per_second": {"r²SCAN+rVV10": 9.3, "HSE06-D3(BJ)": 9.2, "rev-vdW-DF2": 9.6, "RPBE": 9.8}, "spread_in_decades": 0.4}]}, {"of": "Backwards from the path's end over the saddle.", "rates": [{"celsius": 400, "log10_per_second": {"r²SCAN+rVV10": -0.3, "HSE06-D3(BJ)": -0.1, "rev-vdW-DF2": 0.6, "RPBE": 0.6}, "spread_in_decades": 0.9}, {"celsius": 600, "log10_per_second": {"r²SCAN+rVV10": 2.7, "HSE06-D3(BJ)": 2.9, "rev-vdW-DF2": 3.5, "RPBE": 3.5}, "spread_in_decades": 0.8}, {"celsius": 800, "log10_per_second": {"r²SCAN+rVV10": 4.6, "HSE06-D3(BJ)": 4.8, "rev-vdW-DF2": 5.2, "RPBE": 5.2}, "spread_in_decades": 0.6}, {"celsius": 1000, "log10_per_second": {"r²SCAN+rVV10": 5.9, "HSE06-D3(BJ)": 6.1, "rev-vdW-DF2": 6.5, "RPBE": 6.5}, "spread_in_decades": 0.6}]}]}, "notes": ["HSE06-D3(BJ)'s values are less sure, since the program warned of the surface before the step, the saddle, the path's end and the adsorbed complex (dispersion reference change)."], "states": {"about": "All of these are r²SCAN+rVV10's, unless a key names another method. An atom's number is its place in the cell, and a bonded neighbour is any atom within about 1.3 times the sum of the covalent radii, which at a saddle can be a mere contact. Energies count from the surface before the step, with any arriving gas far away. An imaginary wavenumber is from DFT's curvature along a direction that the optimiser's model gave, so its size is a lower limit. Stiff vibrations are the harmonic ones above 1300 cm⁻¹, of the atoms around the reacting bonds alone. Bader's charges are left out where their basins were doubtful, and on a slab with covalent bonds between like atoms, where their signs can mislead. Löwdin's are on another scale, and are too positive by the electrons that their orbitals miss, as their mean shows. Atoms' moments are Hirshfeld's. A slab's gap and edges are those of the whole thin slab at its k-points, surface states and underside included, so they aren't the material's own. Those points omit Γ, so they can overstate even the slab's gap, and serve only to compare states. Where a molecule has no bound empty level, its LUMO is a state of its box. The dipole is the whole cell's, and is positive where its positive end is on top.", "in_order": [{"state": "the surface before the step", "is": "a minimum", "bonded_neighbours_Å": {"Si3": "Si4 2.31, Si27 2.44, Si31 2.46", "Si4": "Si3 2.31, Si28 2.35, Si32 2.43, Si59 2.86"}, "loewdin_charges_e": {"Si3": -0.09, "Si4": 0.18, "mean of all atoms": 0.04}, "gap_eV": {"r²SCAN+rVV10": 0.39, "HSE06-D3(BJ)": 0.65}, "band_edges_from_the_vacuum_eV": {"r²SCAN+rVV10": {"highest_filled": -5.05, "lowest_empty": -4.66}, "HSE06-D3(BJ)": {"highest_filled": -5.15, "lowest_empty": -4.49}}, "dipole_e_Å": -0.39}, {"state": "the arriving gas", "is": "a molecule of PH₃", "lengths_Å": {"P269–H270": 1.42}, "stiff_vibrations_per_cm": [2395, 2403, 2405], "bonded_neighbours_Å": {"P269": "H270 1.42, H271 1.42, H272 1.42", "H270": "P269 1.42"}, "loewdin_charges_e": {"P269": 0.06, "H270": 0.04, "mean of all atoms": 0.05}, "homo_lumo_gap_eV": {"r²SCAN+rVV10": 6.77, "HSE06-D3(BJ)": 6.92}}, {"state": "the adsorbed complex", "is": "a minimum off the path, the lowest that was found with the gas whole, which may lie at another site", "energy_eV": -1.28, "lengths_Å": {"P269–H270": 1.41, "P269–Si23": 2.29, "P269–Si55": 3.72}, "stiff_vibrations_per_cm": [2446, 2465, 2471], "bonded_neighbours_Å": {"Si23": "P269 2.29, Si55 2.40, Si54 2.40, Si27 2.51", "Si55": "Si91 2.33, Si23 2.40, Si24 2.41, Si87 2.44", "P269": "H270 1.41, H272 1.41, H271 1.41, Si23 2.29", "H270": "P269 1.41"}, "loewdin_charges_e": {"Si23": 0.09, "Si55": 0.03, "P269": 0.48, "H270": 0.09, "mean of all atoms": 0.04}, "gap_eV": {"r²SCAN+rVV10": 0.38, "HSE06-D3(BJ)": 0.66}, "dipole_e_Å": 0.14, "other_bonds_since_the_reactants": "Si23–P269 formed"}, {"state": "the path's start", "is": "a minimum", "energy_eV": -1.06, "lengths_Å": {"P269–Si4": 2.3, "H270–Si3": 4.03, "P269–H270": 1.41}}, {"state": "the saddle", "is": "a saddle", "energy_eV": -0.43, "lengths_Å": {"P269–Si4": 2.29, "H270–Si3": 2.09, "P269–H270": 1.56}, "angles_deg": {"H270–P269–Si4": 88, "P269–H270–Si3": 114}, "imaginary_wavenumber_per_cm": 912, "stiff_vibrations_per_cm": [1548, 2283, 2445], "bonded_neighbours_Å": {"Si3": "Si4 2.43, Si27 2.46, Si31 2.47", "Si4": "P269 2.29, Si28 2.42, Si3 2.43, Si32 2.43", "P269": "H271 1.41, H272 1.43, H270 1.56, Si4 2.29", "H270": "P269 1.56"}, "loewdin_charges_e": {"Si3": -0.13, "Si4": 0.09, "P269": 0.29, "H270": 0.07, "mean of all atoms": 0.04}, "gap_eV": {"r²SCAN+rVV10": 0.4, "HSE06-D3(BJ)": 0.67}, "dipole_e_Å": 0.07}, {"state": "the path's end", "is": "a minimum", "energy_eV": -2.24, "lengths_Å": {"P269–Si4": 2.27, "H270–Si3": 1.49, "P269–H270": 3.7}, "stiff_vibrations_per_cm": [2157, 2351, 2369], "bonded_neighbours_Å": {"Si3": "H270 1.49, Si4 2.42, Si27 2.43, Si31 2.45", "Si4": "P269 2.27, Si3 2.42, Si28 2.42, Si32 2.45", "P269": "H271 1.42, H272 1.42, Si4 2.27", "H270": "Si3 1.49"}, "loewdin_charges_e": {"Si3": 0.17, "Si4": 0.15, "P269": 0.0, "H270": -0.04, "mean of all atoms": 0.04}, "moments_muB": {"cell": 0.0, "Si8": -0.23, "Si7": 0.2}, "gap_eV": {"r²SCAN+rVV10": 0.39, "HSE06-D3(BJ)": 0.66}, "dipole_e_Å": -0.34, "other_bonds_since_the_reactants": "Si4–Si59 parted"}]}, "structures": {"about": "Positions in Å of the reacting groups and the atoms that hold them, with the vacuum along +z. The slab is periodic in its plane, so two bonded atoms may be printed a cell apart. The minima and saddles are r²SCAN+rVV10's.", "the path's start": "Si3 8.31 15.00 15.20; Si4 10.67 15.04 14.66; Si27 7.76 13.20 13.58; Si28 11.46 13.02 13.56; Si31 7.80 17.02 13.85; Si32 11.40 17.22 13.77; P269 11.65 15.15 16.74; H270 11.39 14.10 17.64; H271 11.33 16.29 17.50; H272 13.06 15.19 16.73", "the saddle": "Si3 8.37 15.01 15.06; Si4 10.77 15.04 14.72; Si27 7.75 13.17 13.55; Si28 11.47 13.02 13.58; Si31 7.78 17.07 13.83; Si32 11.41 17.21 13.80; P269 10.75 15.07 17.00; H270 9.24 14.69 16.93; H271 10.60 16.42 17.39; H272 11.89 14.70 17.78", "the path's end": "Si3 8.44 15.01 14.93; Si4 10.85 15.00 14.92; Si27 7.75 13.14 13.54; Si28 11.45 13.06 13.59; Si31 7.79 17.10 13.82; Si32 11.41 17.12 13.81; P269 11.55 14.88 17.08; H270 7.94 15.00 16.34; H271 11.30 16.25 17.36; H272 12.92 15.10 16.75"}, "notes_on_the_results": {"doubts": ["In at least one state a bare dimer is flat, with opposed spins, where the clean face's are buckled. The values may include that change, whose sign depends on the method.", "Each slab's structure was made without spin, and wasn't made again where a single point found a lower state, to keep the steps buckled. ", "By the path's end, Si4–Si59 parted too. The equation doesn't show that, and the energies include it.", "The single point of the path's end has a force of 0.16 eV/Å, where the run that made its structure had 0.03. That run had no spin, and the single point has moments."]}, "run_times": ["relaxations with the learned potential PET-MAD and D3(BJ) (268 atoms): 100 s on 8 vCPUs (AMD EPYC).", "r²SCAN+rVV10 relaxation in our DFT code, with the learned potential PET-MAD choosing the steps, 6 runs (268 to 272 atoms): 208 to 571 s each on 16 vCPUs (AMD EPYC).", "a run of our DFT code that needed more memory, 11 runs (268 to 272 atoms): 136 to 445 s each on 16 vCPUs (AMD EPYC).", "r²SCAN+rVV10 single point in our DFT code, with a search for lower electronic states, 9 runs (268 to 272 atoms): 359 to 1,633 s each on 32 vCPUs (AMD EPYC).", "search for the step's paths with the learned potential PET-MAD and D3(BJ), 2 runs (272 to 298 atoms): 4,624 to 5,378 s each on 16 vCPUs (AMD EPYC).", "r²SCAN+rVV10 relaxation of a molecule in our DFT code, with the learned potential PET-MAD choosing the steps, 2 runs (4 atoms): 12 to 22 s each on 8 vCPUs (AMD EPYC).", "r²SCAN+rVV10 single point of a molecule in our DFT code, with a search for lower electronic states (4 atoms): 16 s on 8 vCPUs (AMD EPYC).", "r²SCAN+rVV10 search for saddles and their ends in our DFT code, with the learned potential PET-MAD choosing the steps (272 atoms): 4,237 s on 16 vCPUs (AMD EPYC).", "rev-vdW-DF2 single point of a molecule in our DFT code, with a search for lower electronic states (4 atoms): 9 s on 8 vCPUs (AMD EPYC).", "RPBE single point of a molecule in our DFT code, with a search for lower electronic states (4 atoms): 6 s on 8 vCPUs (AMD EPYC).", "HSE06-D3(BJ) single point of a molecule in our DFT code, with a search for lower electronic states (4 atoms): 10 s on 8 vCPUs (AMD EPYC).", "rev-vdW-DF2 single point in our DFT code, with a search for lower electronic states (268 atoms): 178 s on 32 vCPUs (AMD EPYC).", "RPBE single point in our DFT code, with a search for lower electronic states (268 atoms): 358 s on 16 vCPUs (AMD EPYC).", "HSE06-D3(BJ) single point in our DFT code, with a search for lower electronic states (268 atoms): 55 s on one H200.", "rev-vdW-DF2 single points on 3 structures in our DFT code, with a search for lower electronic states (272 atoms): 2,312 s on 32 vCPUs (Intel Xeon).", "RPBE single points on 3 structures in our DFT code, with a search for lower electronic states (272 atoms): 2,104 s on 16 vCPUs (Intel Xeon).", "HSE06-D3(BJ) single points on 3 structures in our DFT code, with a search for lower electronic states (272 atoms): 20,488 s on 32 vCPUs (Intel Xeon).", "r²SCAN+rVV10 force constants by finite differences in our DFT code, 4 runs (268 to 272 atoms): 1,745 to 3,560 s each on 16 vCPUs (AMD EPYC, Intel Xeon).", "r²SCAN+rVV10 force constants by finite differences in our DFT code (4 atoms): 36 s on 8 vCPUs (AMD EPYC)."]}